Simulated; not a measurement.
{"formula": "Mg2MoO4", "space_group": "P4_122", "property": "dielectric response", "method": {"name": "r²SCAN+U (U = 2.7 eV on Mo) finite displacements for the vibrations and the Born charges, by forces and Berry phases, and HSE06 perturbation theory for the electronic permittivity, at 0 K, in its magnetic order", "program": "dft", "known_error": "In our tests of this method on magnetic insulators in which HSE06 gave a value, most of them with a U, the electronic permittivity was typically 5% from the measured one (12 crystals, whose mean errors reached 10%), and the static one typically 7% (15, many measured at room temperature, whose mean errors reached 21%), but no tested crystal had a moment on a 4d or 5d metal."}, "notes": ["Perturbation theory here doesn't take r²SCAN with spin, so the electronic permittivity is HSE06's, on the same structure.", "The indices and the reflectance, at normal incidence, hold well below the gap and above the vibrations, and the polarisability is by Clausius and Mossotti's relation. A single permittivity is a mean over directions, and the single index and the reflectance follow from the mean electronic permittivity. The principal indices are listed lowest first, and the birefringence is their spread.", "Tensors have x along a and y in the plane of a and b, and a Born tensor is that of the atom at its site's listed position, with a row for each direction of the field. An element's sites are numbered in the structure's order.", "The listed frequencies are harmonic, at Γ and transverse, with each degenerate set given once. Stability away from Γ wasn't calculated.", "The static permittivity is for a cell that keeps its shape, so it leaves out any part from a piezoelectric strain.", "The remaining notes are on the crystal's structure and ground state.", "The gap in r²SCAN+U may be too narrow, but a U on Mo or W can also open a gap in a crystal that is really a metal.", "r²SCAN+U can choose the wrong magnetic order, or give one to a crystal that really has none."], "caution": "The crystal's structure or ground state is in some doubt; see the notes after the results.", "structure": {"cell": {"a": 6.028, "c": 8.674}, "sites": [["Mg", "4a", 0, 0.2456, 0], ["Mg", "4c", 0.2453, 0.2453, 0.375], ["Mo", "4b", 0.5, 0.2466, 0], ["O", "8d", 0.0225, 0.2581, 0.7582], ["O", "8d", 0.2546, 0.4842, 0.9939]], "relaxed_in": "r²SCAN+U (U = 2.7 eV on Mo)", "starting_structure": "a calculated one from the Alexandria database"}, "values": {"static_permittivity": 10.1, "electronic_permittivity": 3.83, "ionic_permittivity": 6.3, "refractive_index": 1.96, "principal_refractive_indices": [1.945, 1.964, 1.964], "birefringence": 0.018, "reflectance_below_the_gap": 0.105, "electronic_polarisability_Å3_per_formula_unit": 9.14, "static_permittivity_tensor": [[10.9, 0, 0], [0, 10.9, 0], [0, 0, 8.5]], "electronic_permittivity_tensor": [[3.86, 0, 0], [0, 3.86, 0], [0, 0, 3.78]], "born_charges_e": [{"site": "Mg1", "mean": 1.95, "tensor": [[2.65, 0, -0.67], [0, 1.28, 0], [-0.35, 0, 1.92]]}, {"site": "Mg2", "mean": 2.27, "tensor": [[2.34, -0.07, 0.34], [-0.07, 2.34, -0.34], [-0.09, 0.09, 2.14]]}, {"site": "Mo", "mean": 4.19, "tensor": [[4.8, 0, 0.82], [0, 4.32, 0], [1.11, 0, 3.45]]}, {"site": "O1", "mean": -2.13, "tensor": [[-2.53, -0.74, -0.04], [-0.68, -2.39, -0.09], [0.03, 0.15, -1.46]]}, {"site": "O2", "mean": -2.08, "tensor": [[-2.08, 0.55, 0.03], [0.58, -1.87, 0.18], [-0.24, 0.16, -2.29]]}], "infrared_active_frequencies_cm-1": [130, 159, 176, 226, 229, 240, 252, 265, 268, 286, 337, 341, 348, 366, 384, 386, 411, 411, 423, 434, 438, 442, 456, 514, 551, 559, 566, 578, 602, 633, 685], "permittivity_that_each_adds": [0.01, 0.06, 0.05, 0.04, 0.05, 0.0, 0.13, 0.04, 0.01, 0.07, 0.19, 0.09, 1.45, 0.18, 0.1, 0.01, 0.0, 0.45, 1.11, 1.13, 0.08, 0.0, 0.0, 0.1, 0.01, 0.03, 0.46, 0.22, 0.13, 0.08, 0.02], "other_optical_frequencies_cm-1": [123, 127, 127, 179, 191, 249, 264, 269, 290, 342, 345, 355, 365, 375, 396, 425, 442, 455, 459, 473, 475, 476, 534, 536, 547, 573, 591, 608, 658, 700], "highest_polar_longitudinal_frequency_cm-1": 754}, "ground_state": {"method": "r²SCAN+U", "program": "dft", "energy_above_hull_meV_per_atom": 30, "magnetic_order": "antiferromagnetic"}, "notes_on_the_results": {"notes": ["Of the 6.30 that the ions add to the mean permittivity, 1.45 comes from the vibration at 348 cm⁻¹ (kinetic energy 69% O, 18% Mo and 13% Mg), 1.13 from that at 434 cm⁻¹ (59% O, 23% Mg and 18% Mo) and 1.11 from that at 423 cm⁻¹ (51% Mg and 49% O). The lowest vibration that adds 0.1 or more is at 252 cm⁻¹ (66% Mg and 28% O), and adds 0.13. The polar vibrations' mean frequency, weighted by what each adds and taken over inverse squares, is 386 cm⁻¹. That leaves out those under 176 cm⁻¹, which together add only 0.07.", "The lowest optical vibration's kinetic energy is 78% Mo and 14% O, and the highest one's 97% O.", "For comparison, the crystal was relaxed again and calculated wholly in PBEsol, with a U of 4.38 eV on Mo. Its volume there is the same. That gives a mean electronic permittivity of 4.08 and a static one of 10.4, with the lowest vibration at 119 cm⁻¹. That relaxation, and any run in PBEsol with phonons or Berry phases, count in this record's times, but not in its values.", "The remaining notes are on the crystal's structure and ground state.", "A U works against bonds between atoms of Mo or W, and favours moments in their place: in our tests with r²SCAN, it removed the pairs of MoO₂'s measured structure, and took the real La₂Mo₂O₇ from 9 to 67 meV per atom above the hull. Here such atoms have moments and lie near enough to bond, so those moments, the structure and any gap may be false, and the crystal may seem more stable than it is."]}, "run_times": {"this_property": ["r²SCAN+U finite-difference Γ-point phonons with their ground state (56 atoms, 36 k-points, spin-polarised): 2.4 h on 16 vCPUs (AMD EPYC).", "r²SCAN+U single point with Berry-phase polarisation, 24 runs (56 atoms, 4×4×4 k-mesh, spin-polarised): 5.3 to 15 min each on 16 vCPUs (AMD EPYC), summing to 4.3 h.", "HSE06 single point (56 atoms, 8 k-points, spin-polarised): 9.4 min on 16 vCPUs (AMD EPYC).", "HSE06 DFPT permittivity and Born charges with their ground state (56 atoms, 8 k-points, spin-polarised): 67 min on 32 vCPUs (AMD EPYC).", "PBEsol+U single point, 3 runs (56 atoms, spin-polarised): from 16 s (3×3×3 k-mesh) to 39 s (54 k-points) on 16 vCPUs (AMD EPYC), summing to 71 s.", "PBEsol+U search for the lowest filling of the orbitals (56 atoms, 4 k-points, spin-polarised, light settings): 1.8 min on 16 vCPUs (AMD EPYC).", "PBEsol+U relaxation (56 atoms, 3×3×3 k-mesh, spin-polarised, 6 steps): 32 s on 16 vCPUs (AMD EPYC).", "PBEsol+U single point with band energies, 3 runs (56 atoms, 54 k-points, spin-polarised): from 56 s (bands at 9 k-points) to 2.8 min (bands at 53 k-points) on 16 vCPUs (AMD EPYC), summing to 5.2 min.", "PBEsol+U DFPT Γ-point phonons, permittivity and Born charges with their ground state (56 atoms, 36 k-points, 144-point k-mesh for the field's response in a reduced basis, spin-polarised): 98 min on 32 vCPUs (AMD EPYC).", "Together these used 199 vCPU-hours."]}}